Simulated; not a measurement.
{"subject": "Diffusion of one Nb adatom on V(110)", "series": ["Adatoms on V(110), in which the adatom changes", "Nb adatoms on metals' bcc (110) faces, in which the substrate's metal changes"], "substrate": "The cell has V₆₄ and one adatom, in 10.25 × 10.25 Å at 109°, and is 21.7 Å high. It was cut from the bcc crystal (a = 2.959 Å in PBEsol), with close-packed rows along x, and its lowest 32 atoms are held. The clean slab was relaxed in each semilocal method, also from one random shake, which found nothing lower by over 0.02 eV. No other reconstruction was tried, whatever the real face does.", "method": {"PBEsol": "Plane-wave PAW in the DFT code, with a cutoff of 420 eV (the middle of a smooth one), 3 × 3 k-points centred on Γ, Gaussian smearing of 0.15 eV extrapolated to zero, and a dipole correction. Spin is collinear, with a free moment. Each site and saddle is converged to 0.03 eV/Å on DFT's own forces, and each saddle's DFT curvature along its path is negative or nearly zero, unless a doubt says otherwise. Forces had an SCF tolerance of 1e-6 eV an atom, which is looser than the default. Each energy had the default, and the program's search for lower electronic states. In a magnetic slab that search keeps the order of the slab's moments.", "r²SCAN+rVV10": "Converged in the same way at its own lattice constant (+0.6%), with a cutoff of 450 eV. PBEsol's points didn't give its barriers, so it had a search of its own, from those paths.", "RPBE": "Converged in the same way at its own lattice constant (+2.1%), with a cutoff of 420 eV. Its points began at PBEsol's, and it had no search of its own for other sites or paths.", "search": "The learned potential PET-OMat-S v1.0.0 and then PET-OMAD-S v1.0.0, corrected to this case's 18 PBEsol points, proposed the structures. From 6 unlike places it found 1 site and traced 3 paths between sites, and 2 exchanges with one surface atom, of which DFT followed the lowest if it came within about 0.6 eV of the hops. Every energy here is DFT's, but which sites a saddle joins, and the stability of each point in other directions, rest on that corrected potential. An exchange that DFT didn't follow can still end far below the adatom's lowest site.", "left_out": "The energies have no zero-point or thermal part, and no spin–orbit coupling. The cell is neutral, and the surface has no defects but those named."}, "known_errors": ["Against 87 measured barriers on flat faces, mostly of metals, r²SCAN+rVV10's median error is 26% (0.08 eV), more often too high than too low, which misses our mark of 20%. Between cases that share an adatom or a substrate and differ by over 0.1 eV, it has the right order in 169 of 186 pairs, with a mean error of 47% of the mean difference. The measurements have errors too, and those of different laboratories sometimes differ severalfold. On the 67 that all three have, the median errors are 25% in r²SCAN+rVV10, 26% in PBEsol and 19% in RPBE.", "Against 26 measured adsorption energies of metal atoms, nearly all on metals, r²SCAN+rVV10's median error is 26% (0.53 eV; always guessing the measured median gives 15%), and it binds too strongly in 21. That misses our mark of 10%.", "A harder search from other starts, begun on another potential, was made for 24 random cases of this sort. It changed none of 31 barriers by over 0.03 eV, and 2 more had a value in only one of the searches. Rearranged structures are only met by chance, and it met one over 0.1 eV below the usual search's lowest in 1 of those cases. In one its lowest site was 1.6 eV (20%) higher.", "In 15 random cases on flat metals, two more layers with a finer k-mesh and more vacuum changed barriers by a mean of 0.01 eV (2% of their mean size) and at most 0.03 eV, and adsorption energies by a mean of 0.04 eV (1% or less of their mean size) and at most 0.14 eV. In 1 case the larger cell gave no barrier. In one more the two cells' lowest sites were unlike structures, 2.8 eV apart.", "In 11 random cases on flat metals, a wider cell changed barriers by a mean of 0.01 eV (3% of their mean size) and at most 0.07 eV, and adsorption energies by a mean of 0.04 eV (1% of their mean size) and at most 0.11 eV. In one more the two cells' lowest sites were unlike structures, 1.1 eV apart."], "meanings": "An adsorption energy is from the clean slab and the free atom, and is negative where the atom binds. A barrier for hopping is the highest saddle on the lowest route that was found from the adatom's lowest site to a copy of it, less that site's energy. A structure counts as rearranged, and not as a site, if an atom of the slab has left its place, or if the adatom lies over 2 Å below where it would touch the slab from above (by covalent radii).", "doubts": ["Some of these results are doubtful; see the notes after them."], "energies_eV": {"barrier for hopping, in the easiest direction": {"PBEsol": 0.129, "r²SCAN+rVV10": 0.237, "RPBE": 0.136}, "adsorption energy": {"PBEsol": -6.556, "r²SCAN+rVV10": -5.595, "RPBE": -5.393}}, "agreement_between_methods": ["The barrier for hopping spans 0.108 eV among these 3 methods, or 65% of their mean size.", "The adsorption energy spans 1.163 eV among these 3 methods, or 20% of their mean size.", "They agree on the sign of each energy that more than one of them gives."], "rates_per_second": {"about": "At 25, 100, 250 and 400 °C, for crossing one copy of that saddle from the site that its barrier counts from, by transition-state theory with no tunnelling or recrossing. Every method takes PBEsol's prefactors, which treat the adatom alone, on a held slab, as a quantum harmonic oscillator. The prefactors haven't been checked against measurements, and an error of 0.1 eV in a barrier changes a rate 49-fold at 25 °C and 5.6-fold at 400 °C.", "hopping, in the easiest direction": {"prefactor": "1.9e12, 1.9e12, 1.9e12, 1.9e12 (from vibrations of 2.0, 2.1 and 6.0 THz at the site, and 2.3 and 5.9 THz across the saddle)", "note": "The barrier is under 3 kT from 250 °C in PBEsol, and from 400 °C in RPBE. The motion is then no longer by separate hops, and the rate is only a scale.", "PBEsol": "1.3e10, 3.5e10, 1.1e11, 2.1e11", "r²SCAN+rVV10": "1.9e8, 1.2e9, 1.0e10, 3.2e10", "RPBE": "9.7e9, 2.8e10, 9.5e10, 1.9e11", "fastest_over_slowest": "67, 29, 11, 6.4"}}, "routes_in_PBEsol": {"barrier for hopping, in the easiest direction": "Routes of this height span the whole plane. On the corrected potential one of them has 2 moves, of 0.6 and 2.3 Å, and advances by (-0.9, 2.4) Å."}, "sites_and_saddles_in_PBEsol": {"lowest site": {"place": "0.3 Å from a long bridge (the lattice's own site)", "nearest_neighbours_A": "1 V at 2.20, 1 V at 2.49", "height_over_the_clean_slab's_outermost_atom_A": 1.68, "most_displaced_atom_of_the_slab": "V, by 0.16 Å", "adatom's_Bader_charge_e": -0.12, "adatom's_Hirshfeld_moment_muB": 0.0, "change_in_the_work_function_eV": -0.48, "atoms_around_the_adatom_A": "Nb 0.00 0.00 0.00; V 0.71 1.00 -1.83; V -1.03 -1.45 -1.74; V 1.57 -1.51 -1.64; V -1.95 0.98 -1.64; V -0.20 -0.28 -3.76; V 3.29 0.88 -1.62; V -0.27 3.40 -1.62; V -0.15 -3.86 -1.64; V -3.59 -1.43 -1.64"}, "saddle of the hop": {"energy_over_the_lowest_site_eV": 0.129, "place": "a short bridge", "nearest_neighbours_A": "2 V at 2.29", "height_over_the_clean_slab's_outermost_atom_A": 1.73, "most_displaced_atom_of_the_slab": "V, by 0.18 Å", "adatom's_Bader_charge_e": -0.06, "adatom's_Hirshfeld_moment_muB": 0.0, "change_in_the_work_function_eV": -0.49, "adatom's_rough_share_of_the_motion_along_the_path": 0.83, "atoms_around_the_adatom_A": "Nb 0.00 0.00 0.00; V 1.38 0.02 -1.82; V -1.38 -0.02 -1.82; V 0.36 2.34 -1.67; V -0.36 -2.34 -1.67; V -2.16 2.43 -1.69; V 2.16 -2.43 -1.69; V -0.43 1.24 -3.74; V 0.43 -1.24 -3.74; V 2.90 2.44 -1.66; V -2.90 -2.44 -1.66"}}, "in_the_other_searches": {"r²SCAN+rVV10": {"lowest site": {"place": "a long bridge (the lattice's own site)", "nearest_neighbours_A": "1 V at 2.38, 1 V at 2.44, 2 V at 2.74", "size_of_the_adatom's_moment_muB": 1.12}, "saddle of the easiest hop": {"place": "a short bridge", "nearest_neighbours_A": "1 V at 2.35, 1 V at 2.39", "size_of_the_adatom's_moment_muB": 1.53}}}, "clean_surface": {"work_function_eV": {"PBEsol": 4.88, "r²SCAN+rVV10": 4.93, "RPBE": 4.61}, "top_layer's_d_band_centre_from_the_Fermi_level_eV": {"PBEsol": {"V": 0.76}}, "largest_Hirshfeld_moment_of_an_atom_muB": {"PBEsol": 0.0, "r²SCAN+rVV10": 1.69, "RPBE": 0.61}}, "free_atom": {"moment_muB": {"PBEsol": 5.0, "r²SCAN+rVV10": 5.0, "RPBE": 5.0}, "has_fractional_occupations_in": ["PBEsol"]}, "notes_on_the_results": {"doubts": ["The methods give the adatom unlike spins at its lowest site, with 0.0 μB in PBEsol, 1.1 μB in r²SCAN+rVV10 and 0.0 μB in RPBE.", "The clean slab is magnetic in r²SCAN+rVV10 (up to 1.69 μB on an atom) and RPBE (up to 0.61 μB on an atom), but not in PBEsol. That magnetism may be an error of the functional, which its values then carry."]}, "run_times": ["r²SCAN+rVV10 relaxation of a bulk metal in the DFT code (1 atoms): 10 s on 8 vCPUs (AMD EPYC).", "r²SCAN+rVV10 relaxation of a clean slab (64 atoms): 3,314 s on 16 vCPUs (AMD EPYC).", "PBEsol relaxation of a bulk metal in the DFT code (1 atoms): 11 s on 8 vCPUs (AMD EPYC).", "PBEsol relaxation of a clean slab, 2 runs (64 atoms): 143 to 254 s each on 16 vCPUs (AMD EPYC).", "search for sites and paths on the learned potential PET-OMat-S v1.0.0 (65 atoms): 234 s on 8 vCPUs (AMD EPYC).", "PBEsol single points that steer the search in the DFT code, 4 runs (65 atoms): 11 to 17 s each on one H100.", "search for sites and paths on the learned potential PET-OMAD-S v1.0.0, corrected to the DFT points so far, 8 runs (65 atoms): 81 to 613 s each on 8 vCPUs (AMD EPYC, Intel Xeon).", "PBEsol points that settle a minimum, and its search for lower states, in the DFT code (65 atoms): 51 s on one H100.", "PBEsol points that settle a saddle, and its search for lower states, in the DFT code, 2 runs (65 atoms): 51 to 56 s each on one H100.", "PBEsol single point of a clean slab, with the search for lower states, in the DFT code (64 atoms): 211 s on 16 vCPUs (AMD EPYC).", "PBEsol states of a free atom in the DFT code (1 atoms): 28 s on 8 vCPUs (AMD EPYC).", "PBEsol single points for the adatom's vibrations in the DFT code, 2 runs (65 atoms): 21 s each on one H100.", "r²SCAN+rVV10 single point of a clean slab, with the search for lower states, in the DFT code (64 atoms): 367 s on 16 vCPUs (AMD EPYC).", "r²SCAN+rVV10 states of a free atom in the DFT code (1 atoms): 89 s on 8 vCPUs (AMD EPYC).", "r²SCAN+rVV10 points that settle a minimum, and its search for lower states, in the DFT code, 3 runs (65 atoms): 51 to 59 s each on one H100.", "r²SCAN+rVV10 points that settle a saddle, and its search for lower states, in the DFT code, 8 runs (65 atoms): 48 to 101 s each on one H100.", "r²SCAN+rVV10 single points that steer the search in the DFT code, 16 runs (65 atoms): 29 to 64 s each on one H100.", "search for sites and paths on the learned potential PET-OMAD-S v1.0.0, corrected to the DFT points so far (65 atoms): 424 s on 16 vCPUs (AMD EPYC).", "RPBE relaxation of a bulk metal in the DFT code (1 atoms): 10 s on 8 vCPUs (AMD EPYC).", "RPBE relaxation of a clean slab, 2 runs (64 atoms): 353 to 383 s each on 16 vCPUs (AMD EPYC).", "RPBE single point of a clean slab, with the search for lower states, in the DFT code (64 atoms): 347 s on 16 vCPUs (AMD EPYC).", "RPBE states of a free atom in the DFT code (1 atoms): 17 s on 8 vCPUs (AMD EPYC).", "RPBE points that settle a minimum, and its search for lower states, in the DFT code (65 atoms): 63 s on one H100.", "RPBE points that settle a saddle, and its search for lower states, in the DFT code, 2 runs (65 atoms): 69 to 73 s each on one H100."]}